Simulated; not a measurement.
{"formula": "La3CoAg2", "space_group": "Cmmm", "property": "Bader charges", "method": {"name": "r²SCAN, with Bader's analysis of the density", "program": "our DFT code", "known_error": "In our tests on over 100 crystals, our DFT code's and VASP's mean charges of an element differed by 0.01 e in the median, and by about 0.3 e at most, in perchlorates, where our DFT code's match a calculation with all the electrons."}, "notes": ["Sites are numbered by element in the order of the structure's list, and are given only where an element's atoms differ by 0.05 e or more.", "A Bader charge is not an oxidation state: in a salt it's usually smaller, and in an alloy it also counts how the atoms share the space.", "Our own script averages the atoms' charges, and gives any maximum of the density on a bond between two like atoms of a non-metal or metalloid to those atoms.", "Electrons between the atoms, as in an electride, count as an atom's unless the density has a maximum there.", "The remaining notes are on the crystal's structure and ground state.", "r²SCAN puts the magnetic metals Cr, Fe and Co too low in energy beside many of their compounds, so one that has been made can seem unstable, most of all where that element is among its competing phases."], "structure": {"cell": {"a": 5.164, "b": 16.027, "c": 3.864}, "sites": [["La", "2a", 0, 0, 0], ["La", "4j", 0, 0.3648, 0.5], ["Co", "2b", 0.5, 0, 0], ["Ag", "4i", 0, 0.2047, 0]], "relaxed_in": "r²SCAN", "starting_structure": "a calculated one from the Alexandria database"}, "values": {"mean_charges_e": {"La": 1.1, "Co": -1.41, "Ag": -0.94}, "charges_of_unlike_sites_e": {"La1": 0.77, "La2": 1.26}, "mean_basin_volumes_Å3": {"La": 26.2, "Co": 23.1, "Ag": 29.0}}, "ground_state": {"method": "r²SCAN", "program": "our DFT code", "energy_above_hull_meV_per_atom": 66, "magnetic_order": "none"}, "run_times": {"this_property": ["Our DFT code, r²SCAN single point with Bader charges (6 atoms, 560 k-points): 32 s on 4 vCPUs (AMD EPYC)."]}}